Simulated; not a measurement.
{"formula": "Ti4ZnPN2", "space_group": "P-6m2", "property": "optical response and colour of a metal", "method": {"name": "r²SCAN", "program": "dft", "known_error": "In our tests on 21 metals, its reflectance near 633 nm missed the measured one by 4 percentage points in the median, but by 19 to 28 in copper, TiN and AuAl₂, and in an earlier test by 38 in VN."}, "notes": ["The spectrum is that of independent particles, without local fields or spin–orbit coupling. The free electrons' damping isn't calculated, but taken as 0.1 eV. The transitions between bands are smeared by 0.1 eV, and their lifetimes, which would smooth peaks and dips, are left out.", "A reflectance is a flat surface's at normal incidence, and the colour is that of its mirror reflection in daylight. They and ε are means over polarisations. The film is free-standing and has that mean ε, and the sunlight is AM1.5G. The sphere is far smaller than the wavelength, and a value for a range is a mean over photon energy. The dip is the lowest clear local minimum from 390 to 750 nm, and its place is only rough.", "The lowest plasmon is taken as the first energy at which ε₁ rises through zero with an ε₂ under 2, or under 5 if that zero is sharp. The strongest peak of energy loss can lie far higher. Over 8 eV ε₁ often grazes zero, so the plasmon can be many eV wide, and another zero could have counted. Its energy hasn't been tested against measurement."], "structure": {"cell": {"a": 3.077, "c": 12.289}, "sites": [["Ti", "2g", 0, 0, 0.36], ["Ti", "2h", "1/3", "2/3", 0.1772], ["Zn", "1a", 0, 0, 0], ["P", "1d", "1/3", "2/3", 0.5], ["N", "2i", "2/3", "1/3", 0.2642]], "relaxed_in": "r²SCAN", "starting_structure": "a calculated one from the Open Quantum Materials Database"}, "values": {"unscreened_plasma_energy_of_free_electrons_eV": 3.05, "least_unscreened_plasma_energy_over_polarisations_eV": 2.29, "polarisation_of_plasmon_and_onset": "across c", "lowest_plasmon_eV": 16.21, "interband_onset_eV": null, "reflectance_percent": {"450 nm": 54, "550 nm": 50, "633 nm": 50, "650 nm": 51}, "permittivity_at_633_nm": {"ε1": 2.9, "ε2": 19}, "dip_in_reflectance": {"wavelength_nm": 560, "reflectance_percent": 49}, "interband_ε2": {"0.5 eV": 60, "0.75 eV": 54, "1 eV": 44, "1.25 eV": 29, "1.5 eV": 24, "2 eV": 19, "3 eV": 14, "5 eV": 11}, "colour_CIELAB": {"L*": 77, "a*": 0, "b*": -2, "C*": 2}, "sunlight_absorbed_by_an_opaque_piece_percent": 43, "daylight_through_a_10_nm_film_percent": 23, "width_of_hyperbolic_range_eV": 0.0, "absorption_of_a_small_sphere_in_water_um2_per_um3": {"400 to 700 nm": 14, "700 to 1350 nm": 5.4}, "mean_interband_ε2_from_800_to_2500_nm": 42}, "ground_state": {"method": "r²SCAN", "program": "dft", "energy_above_hull_meV_per_atom": 109, "magnetic_order": "none"}, "notes_on_the_results": {"notes": ["The free electrons' plasma energy is 3.05 eV (3.4 across c and 2.3 along c). The plasmon is given for light polarised across c, where the crystal conducts best. That polarisation's ε₁ first rises through zero at 0.45 eV, but with an ε₂ of 71 that is too damped to count as a plasmon. The lowest zero that is sharp, or has little loss, is the plasmon at 16.21 eV.", "Up to 8 eV, the mean ε₂ of the transitions between bands has local peaks of 62 at 0.6 eV and 11 at 5.2 eV. For light polarised across c, the ε₂ of the transitions between bands is already over 1 at 0.3 eV, the lowest energy that is looked at, so no onset is given. A clear window, in which it stays under 1 just above the plasmon, is looked for only where the plasmon lies under 5 eV.", "At 633 nm, depending on the polarisation, it reflects 49% across c and 52% along c, a contrast of 3 points.", "Between 0.5 and 5 eV, a small sphere of it in water absorbs with its most prominent peak at 4.08 eV, where its cross-section for each volume is 59 μm² per μm³ and ε is −0.45 + 5.2i for the polarisation that absorbs most. The sphere's plasmon needs ε₁ near −3.5 and a small ε₂.", "From 0.86 eV to 1.47 eV, ε₁ is negative for one polarisation and positive for another, and that is the widest of several such stretches. But to count as hyperbolic it has to be larger in size than ε₂ in both, and no such range is 0.05 eV wide. Within that stretch it comes nearest at 0.94 eV, where ε is −5.5 + 48i across c and 6.4 + 53i along c."]}, "run_times": {"this_property": ["r²SCAN single point with independent-particle optics (8 atoms, 784 k-points, 91 bands, k·p interpolation between the k-points): 71 s on 4 vCPUs (Intel Xeon)."]}}